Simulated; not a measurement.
{"formula": "AgMoSbO6", "space_group": "P-31c", "property": "band gap", "method": {"name": "HSE06, without phonons or spin–orbit coupling, but for the values that name the coupling", "program": "dft", "known_error": "In our tests on nine compounds of Cu with an early transition metal, HSE06 was usually too wide, by 0.3 eV on average, and in two such oxides of Ag it was within 0.25."}, "notes": ["The change that spin–orbit coupling makes to the gap is from HSE06 made self-consistent with it."], "values": {"band_gap_eV": 1.35, "gap_type": "indirect", "valence_top_at": "M", "conduction_bottom_at": "Γ", "least_direct_gap_eV": 1.64, "least_direct_gap_at": "Γ", "band_gap_with_spin_orbit_eV": 1.32, "least_direct_gap_with_spin_orbit_eV": 1.59}, "structure": {"cell": {"a": 5.264, "c": 9.94}, "sites": [["Ag", "2b", 0, 0, 0], ["Mo", "2c", "1/3", "2/3", 0.25], ["Sb", "2d", "2/3", "1/3", 0.25], ["O", "12i", 0.0086, 0.388, 0.1418]], "relaxed_in": "r²SCAN", "starting_structure": "a calculated one from the Alexandria database"}, "ground_state": {"method": "r²SCAN", "program": "dft", "energy_above_hull_meV_per_atom": 115, "band_gap_eV": 0.43, "band_gap_with_spin_orbit_eV": 0.41, "magnetic_order": "none"}, "run_times": {"this_property": ["HSE06 single point with band energies (18 atoms, 75 k-points, bands at 3 k-points): 40 s on 16 vCPUs (AMD EPYC).", "HSE06 single point (18 atoms, 32 k-points): 12 s on 16 vCPUs (AMD EPYC).", "HSE06+SOC single point (18 atoms, 32 k-points): 76 s on 16 vCPUs (AMD EPYC).", "Together these used 34 vCPU-minutes."]}}